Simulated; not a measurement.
{"formula": "La2AgSi3", "space_group": "Imm2", "property": "relaxed structure and formation energy", "method": {"name": "r²SCAN", "program": "dft", "known_error": "On alloys and other crystals with few anions or none in our tests, it missed measured formation enthalpies by 0.05 eV per atom and volumes by 1.5% on average. Its competing phases and elements may have used any of our builds. Put on one zero, their energies agreed within 0.13 meV per atom in nine of ten, but about one magnetic run in fifty ended in another state."}, "notes": ["A learned potential took the relaxation's first steps, and DFT finished it. No distortion of lower symmetry was looked for, except any that an order of spins or orbitals brings, so the crystal may be unstable against one.", "The hull is built from a list of measured and predicted phases of these elements, in the same method. Most of those were relaxed by a learned potential and then loosely by DFT, which in a few left the potential's cell as it was.", "In our tests the cohesive energies of 22 transition metals missed by 0.4 eV per atom on average, and a compound carries its elements' errors in proportion.", "The states at the Fermi level are averaged over about 0.1 eV.", "A label such as La1 counts that element's sites, in the structure's order.", "The formation energy is relative to double hcp La, fcc Ag and diamond Si."], "values": {"formation_energy_eV_per_atom": -0.72, "energy_above_hull_meV_per_atom": 23, "cohesive_energy_eV_per_atom": 4.84, "band_gap_eV": 0.0, "states_at_fermi_level_per_eV_per_atom": 0.49, "unenhanced_sommerfeld_coefficient_mJ_per_K2_per_mol_of_atoms": 1.17, "density_g_per_cm3": 5.77, "volume_Å3_per_atom": 22.53, "magnetic_order": "none", "dimensions_of_bonding": 3, "is_polar": true, "nearest_neighbours_Å": {"Si–Si": 2.36, "Ag–Si": 2.49, "La–Si": 3.19}, "neighbours": {"La1": "8 Si (2 at 3.24, 4 at 3.26 and 2 at 3.30 Å) and 4 Ag at 3.33 Å", "La2": "10 Si (2 at 3.19, 4 at 3.24 and 4 at 3.30 Å) and 2 Ag at 3.25 Å", "Ag": "3 Si (1 at 2.49 and 2 at 2.52 Å) and 6 La (2 at 3.25 and 4 at 3.33 Å)", "Si1": "2 Si at 2.42 Å, 1 Ag at 2.49 Å and 6 La (2 at 3.19 and 4 at 3.26 Å)", "Si2": "1 Si at 2.36 Å, 2 Ag at 2.52 Å and 6 La at 3.30 Å", "Si3": "3 Si (1 at 2.36 and 2 at 2.42 Å) and 6 La at 3.24 Å"}, "lowest_mixture_of_other_formulas": [{"formula": "La3Ag2Si4", "space_group": "C2/m", "share_of_atoms": 0.682, "formation_energy_eV_per_atom": -0.699, "structure_is_from": "Alexandria"}, {"formula": "La6Si11", "space_group": "P2_1/c", "share_of_atoms": 0.258, "formation_energy_eV_per_atom": -0.733, "structure_is_by_analogy": true}, {"formula": "LaAgSi2", "space_group": "Cmcm", "share_of_atoms": 0.061, "formation_energy_eV_per_atom": -0.581, "structure_is_from": "the Materials Project"}], "energy_above_that_mixture_meV_per_atom": -19}, "structure": {"cell": {"a": 4.197, "b": 4.427, "c": 14.549}, "sites": [["La", "2a", 0, 0, 0], ["La", "2b", 0, 0.5, 0.2622], ["Ag", "2a", 0, 0, 0.5916], ["Si", "2a", 0, 0, 0.4202], ["Si", "2b", 0, 0.5, 0.6751], ["Si", "2b", 0, 0.5, 0.8371]], "relaxed_in": "r²SCAN", "before_relaxation": {"source": "a guess, made by putting other elements into another crystal's structure, and relaxing or resizing it with learned potentials", "space_group": "Imm2", "cell": {"a": 4.185, "b": 4.419, "c": 14.625}, "sites": [["La", "2a", 0, 0, 0], ["La", "2b", 0, 0.5, 0.262], ["Ag", "2a", 0, 0, 0.5914], ["Si", "2a", 0, 0, 0.4192], ["Si", "2b", 0, 0.5, 0.676], ["Si", "2b", 0, 0.5, 0.8365]]}}, "notes_on_the_results": {"notes": ["The crystal lies 23 meV per atom above another structure of this formula, one from OQMD in space group Fmmm. That structure has a formation energy of −0.743 eV per atom and 22.6 Å³ per atom, and is listed with 12 atoms in its primitive cell. On its own mesh of k-points, that structure's gap is zero in r²SCAN.", "The relaxed crystal is itself among the listed phases, one built by analogy with a form of Nd₂AgSi₃.", "No lower state came from starting with parallel or opposed spins. The relaxation ended with a net 0.17 μB in its cell of 6 atoms, which counts as only a trace, so the final run had no spin."]}, "run_times": {"relaxation_and_ground_state": ["The learned potential PET-MAD, first guess at the structure, which DFT may not use (6 atoms): 15 s on 4 vCPUs (AMD EPYC).", "r²SCAN single point, 9 runs: from 10 s (6 atoms, 288 k-points, light settings) to 58 s (12 atoms, 144 k-points, spin-polarised, light settings) on 4 vCPUs (AMD EPYC), summing to 3.4 min.", "r²SCAN single point, 3 runs (12 atoms, 144 k-points, spin-polarised, light settings): 13 to 17 s each on 16 vCPUs (AMD EPYC), summing to 47 s.", "r²SCAN relaxation, 2 runs (6 atoms): 12 s (720 k-points, 6 steps) and 17 s (288 k-points, spin-polarised, 5 steps) on 16 vCPUs (AMD EPYC).", "r²SCAN single point with band energies (6 atoms, 336 k-points, bands at 296 k-points): 9 s on 16 vCPUs (AMD EPYC).", "Together these used 37 vCPU-minutes."]}}